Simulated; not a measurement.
{"formula": "Y8Sb4AsSe3", "space_group": "R-3m", "property": "electric field gradients and quadrupole couplings", "method": {"name": "r²SCAN+rVV10", "program": "dft", "known_error": "In our tests on 74 crystals, 83 quadrupole couplings of various elements lay typically 10% from the measured ones, and within 25% four times in five, though small ones can be far off."}, "notes": ["The gradients are for atoms at rest. Vzz is the tensor's principal value of largest size. A coupling is the size of eQVzz/h, for the isotope's tabulated quadrupole moment Q (Stone, IAEA, INDC(NDS)-0833, 2021). A site's number counts its element's sites in the structure's order.", "Spin–orbit coupling is left out, which can move the gradients at and beside Sb. In our tests it moved some heavy elements' by next to nothing, and Bi's in Bi₂Se₃ by over half."], "values": {"sites": {"Y1": {"Vzz_1e21_V_per_m2": 0.53, "asymmetry": 0.0}, "Y2": {"Vzz_1e21_V_per_m2": -2.69, "asymmetry": 0.2}, "Sb1": {"Vzz_1e21_V_per_m2": 2.51, "asymmetry": 0.0, "isotope": "121Sb", "quadrupole_coupling_size_MHz": 33.0, "highest_NQR_line_MHz": 9.9}, "Sb2": {"Vzz_1e21_V_per_m2": 2.01, "asymmetry": 0.25, "isotope": "121Sb", "quadrupole_coupling_size_MHz": 26.4, "highest_NQR_line_MHz": 7.82}, "As": {"Vzz_1e21_V_per_m2": -1.93, "asymmetry": 0.0, "Vzz_axis": "along c", "isotope": "75As", "quadrupole_coupling_size_MHz": 14.5, "highest_NQR_line_MHz": 7.26}, "Se": {"Vzz_1e21_V_per_m2": -2.71, "asymmetry": 0.56}}}, "structure": {"cell": {"a": 8.441, "c": 20.718}, "sites": [["Y", "6c", 0, 0, 0.2473], ["Y", "18h", 0.1642, 0.8358, 0.5793], ["Sb", "3a", 0, 0, 0], ["Sb", "9e", 0.5, 0, 0], ["As", "3b", 0, 0, 0.5], ["Se", "9d", 0.5, 0, 0.5]], "relaxed_in": "r²SCAN+rVV10", "starting_structure": "a calculated one from the Alexandria database"}, "ground_state": {"method": "r²SCAN+rVV10", "program": "dft", "energy_above_hull_meV_per_atom": 16, "magnetic_order": "none"}, "notes_on_the_results": {"notes": ["By Löwdin's projections, As's p orbital along the axis of Vzz holds 1.37 electrons, and the two across it 1.36 each on average. These counts move charge from anions to cations, so they compare only between sites with like neighbours, and to about 0.03 electron. In our tests an imbalance of under 0.2 electron followed the gradient poorly.", "At Y1, Y2, Sb1, Sb2 and Se, a coarser mesh of k-points may change the gradient by up to a quarter, or by 0.04 × 10²¹ V/m² where it is small."]}, "run_times": {"this_property": ["r²SCAN+rVV10 single point with electric field gradients, 2 runs (16 atoms): 17 s (6×6×6 k-mesh) and 21 s (432 k-points) on 16 vCPUs (AMD EPYC).", "r²SCAN+rVV10 single point (16 atoms, 8×8×8 k-mesh): 34 s on 16 vCPUs (AMD EPYC).", "Together these used 19 vCPU-minutes."]}}